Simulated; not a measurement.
{"formula": "MnTe2", "space_group": "Pa-3", "property": "relaxed structure and ground state", "method": {"name": "revPBE+D3", "program": "dft", "in_general": "The crystal is relaxed with density functional theory in a plane-wave PAW code, using revPBE+D3, with spin. That is revPBE, a GGA functional, with the D3(BJ) correction for dispersion forces. DFT starts from a learned potential's guess (PET-MAD or PET-OMat) where that lies near the starting structure, and from the starting structure too where the guess goes far. A few collinear magnetic orders are tried wherever a moment survives, and the relaxation keeps the starting symmetry unless such an order lowers it. All this is at 0 K, for perfectly ordered crystals, without zero-point energy, spin–orbit coupling or a Hubbard U.", "caveats": ["The ground state's runs didn't search the filling of the open d or f shell, so a state of lower energy, perhaps with a gap, may have been missed."]}, "caution": "Some of these results are doubtful; see the notes after them.", "structure": {"cell": {"a": 6.442}, "sites": [["Mn", "4a", 0, 0, 0], ["Te", "8c", 0.3664, 0.3664, 0.3664]], "relaxed_in": "revPBE+D3", "starting_structure": "a measured one from the Crystallography Open Database", "before_relaxation": {"space_group": "Pa-3", "cell": {"a": 6.943}, "sites": [["Mn", "4a", 0, 0, 0], ["Te", "8c", 0.386, 0.386, 0.386]]}}, "values": {"volume_Å3_per_atom": 22.27, "density_g_per_cm3": 7.71, "formation_energy_eV_per_atom": -0.371, "band_gap_eV": 0.0, "magnetic_order": "antiferromagnetic", "net_spin_moment_μB_per_formula_unit": 0.0, "largest_atomic_spin_moment_μB": 2.65}, "measured": ["Measured at an unlisted temperature: a = 6.943 Å (Elliott, Journal of the American Chemical Society, 1937; COD 1011352). Cells that old were often given in kX units, and so may be 0.2% too short. The relaxed volume is 20.1% smaller. In the measured cell, the relaxed fractional coordinates put every atom within 0.24 Å of its measured place. One Te atom's nearest Te in the measured crystal lies at 2.74 Å, and in the relaxed one those two lie 2.98 Å apart. Either the calculation or the measurement may be at fault, since published coordinates are often much less sure than the cell."], "notes_on_the_results": {"notes": ["Relaxed MnTe₂: space group Pa-3, 12 atoms in the primitive cell, 22.27 Å³ per atom, 7.71 g/cm³", "Neighbours: Mn has 6 Te at 2.66 Å [MnTe₆ octahedron, angles 84 to 96°]. Te has 3 Mn at 2.66 Å and 1 Te at 2.98 Å.", "DFT ends in this structure both from the starting structure and from a learned potential's guess.", "Formation energy: −0.371 eV per atom, from antiferromagnetic γ-Mn (space group I4/mmm, not its usual form) and trigonal Te (space group P3_121).", "D3's coefficients for Mn aren't steady in this crystal. As its lengths go from 85% to 102%, their change moves D3's energy by 284 meV per atom, by the program s-dftd3. In our tests of HSE06+D3, crystals in which it moved by over 8 meV per atom typically came out 2% larger in volume than in r²SCAN+rVV10, and others 3% smaller. So this cell and its energy may be false.", "Magnetism: antiferromagnetic, with no net moment. Spins are opposed in 2/3 of the Mn–Mn pairs at 4.55 Å and in 1/3 at 6.44 Å. The moments within atomic spheres, whose radii are about 0.4 of each atom's shortest bond and so grow with it, are Mn ±2.65 μB.", "This is the lowest state found from 18 collinear starts. On one structure close to the final one, rougher runs with fewer k-points give the states these energies in meV per Mn, by the share of Mn–Mn pairs that are opposed: this order (2/3 at 4.55 Å and 1/3 at 6.44 Å), −97; 2/3 at 4.55 Å and none at 6.44 Å, −83; half at 4.55 Å and all at 6.44 Å, −48; 1/3 at 4.55 Å and 1/3 at 6.44 Å, −12.6; parallel, 0. With each relaxed and with the full k-points, this state lies 88 meV per Mn below parallel spins.", "This order strains the crystal by up to 0.3% and shifts atoms by up to 0.02 Å, which is averaged out in the structure above.", "Band gap (revPBE+D3): none, so it is a metal. The density of states at the Fermi level, averaged over about 0.1 eV, is 0.70 per eV per atom."], "on_the_method": {"caveats": ["D3's coefficients for Mn aren't steady in this crystal. As its lengths go from 85% to 102%, their change moves D3's energy by 284 meV per atom, by the program s-dftd3. In our tests of HSE06+D3, crystals in which it moved by over 8 meV per atom typically came out 2% larger in volume than in r²SCAN+rVV10, and others 3% smaller. So this cell and its energy may be false.", "D3's coefficients change steeply with this crystal's size, which may have given it a false cell, energy, modulus or magnetic order."]}}, "run_times": {"this_calculation": ["revPBE+D3 single point, 29 runs (12 atoms): from 4 s (128 k-points, light settings) to 43 s (128 k-points, spin-polarised, light settings) on 4 vCPUs (AMD EPYC), summing to 7.3 min.", "revPBE+D3 single point, 25 runs (spin-polarised): from 5 s (24 atoms, 4×4×4 k-mesh, light settings) to 65 s (24 atoms, 180 k-points) on 16 vCPUs, summing to 6.8 min.", "revPBE+D3 relaxation, 12 runs (spin-polarised): from 8 s (12 atoms, 250 k-points, 5 steps) to 51 s (24 atoms, 72 k-points, 7 steps) on 16 vCPUs, summing to 4.5 min.", "revPBE+D3 relaxation, 2 runs (12 atoms, 54 k-points, spin-polarised): 23 s (2 steps) and 40 s (5 steps) on 4 vCPUs (AMD EPYC).", "revPBE+D3 single point with band energies (24 atoms, 216 k-points, bands at 102 k-points, spin-polarised): 3.7 min on 16 vCPUs (Intel Xeon).", "s-dftd3, D3 dispersion energies at several volumes (12 atoms): 1 s on 4 vCPUs (AMD EPYC).", "Together these used 4.5 vCPU-hours."]}}